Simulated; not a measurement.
{"formula": "CsYbCl3", "space_group": "Pm-3m", "property": "refractive index and optical absorption", "method": {"name": "r²SCAN with spin–orbit coupling, by independent particles, with the shift that would give HSE06's gap without the coupling, and without excitons, local fields or phonons", "program": "dft", "known_error": "We have no test on compounds of ytterbium, and in our tests on 54 other crystals with direct gaps over 1.2 eV, it missed the refractive index measured below the gap by 3% on average."}, "notes": ["Each transition is smeared by 0.1 eV, which limits how well an onset is placed.", "HSE06 puts ytterbium's filled 4f levels too high, so a gap that starts from them is too narrow, and far too narrow with the coupling.", "The remaining notes are on the crystal's structure and ground state.", "r²SCAN binds trivalent Yb too weakly, by about 0.6 eV for each Yb atom beyond its usual error, and divalent YbCl₂ by 0.4, in our tests against measurement.", "r²SCAN puts ytterbium's filled 4f states too high, so the real gap may be much wider than r²SCAN's.", "With spin–orbit coupling a gap in r²SCAN+rVV10 is usually too narrow, so it needn't be nearer the real one than the gap without."], "caution": "Some of these results are doubtful; see the notes after them.", "structure": {"cell": {"a": 5.361}, "sites": [["Cs", "1a", 0, 0, 0], ["Yb", "1b", 0.5, 0.5, 0.5], ["Cl", "3c", 0, 0.5, 0.5]], "relaxed_in": "r²SCAN+rVV10", "starting_structure": "a calculated one from the Materials Project"}, "values": {"refractive_index_at_long_wavelengths": 1.74, "electronic_permittivity": 3.04, "refractive_index_at_589_nm": 1.82, "abbe_number": null, "onset_of_direct_absorption_at_1_per_μm_eV": 2.65, "onset_above_band_gap_eV": 0.09, "onset_of_direct_absorption_at_10_per_μm_eV": 3.04, "direct_absorption_at_589_nm_per_μm": 0, "efficiency_of_an_ideal_solar_cell_0.5_μm_thick_by_direct_absorption_percent": 9.7}, "ground_state": {"method": "r²SCAN+rVV10", "program": "dft", "energy_above_hull_meV_per_atom": 0, "magnetic_order": "none"}, "notes_on_the_results": {"notes": ["The shift to HSE06's gap, of 1.99 eV, is probably set by d or f levels. It would then be false for the other transitions, and this spectrum far from the real one.", "Every transition is moved up by 1.99 eV, which without the coupling would make the least direct gap 3.10 eV, as in HSE06. The coupling narrows r²SCAN's least direct gap by 0.53 eV, to 0.58 eV, which the shift makes 2.57 eV. It narrows r²SCAN's band gap by 0.53 eV, and the same change turns the 3.10 eV in HSE06 into 2.57 eV.", "Up to 10 eV, the mean ε₂, smoothed, has peaks of 1.2 at 3.1 eV, 1.0 at 4.4 eV, 0.89 at 5.6 eV and 0.37 at 6.9 eV.", "The index rises by 0.1219 from 656 to 486 nm, for an Abbe number of 6.7, which doesn't count, since the crystal absorbs at or near those wavelengths.", "Sunlight (AM1.5G) offers 5.4 mA/cm² above the band gap of 2.57 eV, of which a film 500 nm thick on a mirror, with no reflection at its front, absorbs 4.7. With only the radiative loss of a perfect absorber with that gap, a film's efficiency would be 9.7%. That is as uncertain as the absorption near the edge.", "Without the coupling, by the same functional and shift, absorption would reach 1 per μm at 3.22 eV, which is 0.12 eV above its band gap of 3.10 eV; the index at 589 nm would be 1.77; the Abbe number would be 17.3; a film's efficiency would be 2.8%.", "The shift exceeds the unshifted direct gap with the coupling, so the strength of the absorption near the edge is uncertain. r²SCAN misplaces the f levels of Yb, so the transitions from or to them are unreliable.", "HSE06's own gap with the coupling is 2.46 eV, where this spectrum takes 2.57."]}, "run_times": {"this_property": ["r²SCAN single point, 2 runs (5 atoms): 5 s (54 k-points) and 10 s (256 k-points) on 4 vCPUs (Intel Xeon).", "r²SCAN single point with band energies, 2 runs (5 atoms, 54 k-points): 5 s (bands at 2 k-points) and 12 s (bands at 36 k-points) on 4 vCPUs (Intel Xeon).", "HSE06 single point with band energies (5 atoms, 5×5×5 k-mesh, bands at 3 k-points): 36 s on 16 vCPUs (AMD EPYC).", "r²SCAN+SOC single point with band energies (5 atoms, 54 k-points, with a search for the band edges over many further k-points): 13 s on 16 vCPUs (AMD EPYC).", "r²SCAN+SOC single point with independent-particle optics (5 atoms, 256 k-points, 32,000-point k-mesh for the optics, 66 empty bands): 12 min on 16 vCPUs (AMD EPYC).", "r²SCAN single point with independent-particle optics (5 atoms, 256 k-points, 32,000-point k-mesh for the optics, 33 empty bands): 67 s on 16 vCPUs (AMD EPYC).", "r²SCAN single point with independent-particle optics (5 atoms, 108 k-points, 33 empty bands): 20 s on 4 vCPUs (AMD EPYC).", "Together these used 3.9 vCPU-hours."]}}